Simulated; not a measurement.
{"formula": "Am6Mg7H26", "space_group": "C2/m", "property": "magnetic ground state among collinear orders", "method": {"name": "r²SCAN", "program": "dft", "known_error": "On compounds of Ce, Yb and the actinides in our tests, it told rightly whether a magnet has a net moment or is an antiferromagnet in 29 of 41, and gave moments to 30 of 43 that have no magnetic order."}, "notes": ["The moments are spins alone, and a site's is that within a sphere whose radius is about 0.4 of its atom's shortest bond.", "A label such as Am1 counts that element's sites, in the structure's order.", "The values with spin–orbit coupling rest on a further run, with no atom moved and the spins started along c. All the others leave it out.", "Nearly all the compounds of Am from which the hull is built are copies of like elements' compounds, so a missing competing phase is likelier than usual.", "A partly filled 5f shell has several states in r²SCAN, and a calculation can end in one that is up to 0.1 eV per atom above the lowest, with another gap and another ranking of the magnetic orders. In our tests against measurement, r²SCAN bound trivalent americium too weakly, by about 0.8 eV for each Am atom, and tetravalent by 0.4. So it can make americium divalent where it really isn't.", "The moments on americium are the spins alone, without the orbital moment. In trivalent americium, the usual kind, the orbital moment cancels the spin, so americium may really have no moment.", "r²SCAN puts the filled 5f levels of americium too high and the empty ones too low, so the real gap may be much wider than r²SCAN's.", "The ground state's two gaps alone don't show whether spin–orbit coupling has inverted the bands.", "With spin–orbit coupling a gap in r²SCAN is usually too narrow, unless the bands are inverted, so it needn't be nearer the real one than the gap without."], "caution": "Some of these results are doubtful; see the notes after them.", "structure": {"cell": {"a": 17.626, "b": 5.49, "c": 11.298, "beta": 127.67}, "sites": [["Am", "4i", 0.1433, 0, 0.4062], ["Am", "4i", 0.1622, 0, 0.9132], ["Am", "4i", 0.3454, 0, 0.8427], ["Mg", "2a", 0, 0, 0], ["Mg", "4h", 0, 0.2434, 0.5], ["Mg", "4i", 0.2808, 0, 0.2969], ["Mg", "4i", 0.4794, 0, 0.2099], ["H", "4i", 0.0949, 0, 0.5675], ["H", "4i", 0.1295, 0, 0.1818], ["H", "4i", 0.339, 0, 0.0627], ["H", "4i", 0.3872, 0, 0.6804], ["H", "4i", 0.4132, 0, 0.4316], ["H", "8j", 0.018, 0.2209, 0.6883], ["H", "8j", 0.0459, 0.2514, 0.9385], ["H", "8j", 0.2466, 0.2521, 0.6138], ["H", "8j", 0.2547, 0.2384, 0.1506]], "relaxed_in": "r²SCAN", "starting_structure": "a guess, made by putting other elements into another crystal's structure, with its cell estimated from like compounds, by learned potentials and a fit to DFT's volumes"}, "values": {"magnetic_order": "ferromagnetic", "kind_of_order_is_decided_in_this_method": true, "net_moment_μB_per_formula_unit": 42.0, "magnetisation_T": 1.13, "site_moments_μB": {"Am1": 5.99, "Am2": 6.12, "Am3": 5.88}, "with_spin_orbit": {"sizes_of_spin_moments_μB": {"Am": {"from": 5.68, "to": 5.91}}, "net_spin_moment_μB_per_formula_unit": 41.14}, "without_it_on_the_same_k_points": {"sizes_of_spin_moments_μB": {"Am": {"from": 5.88, "to": 6.12}}, "net_spin_moment_μB_per_formula_unit": 42.0}, "list_of_orders": [{"order": "parallel spins", "energy_meV_per_magnetic_atom": 0}, {"order": "spins opposed in none of the Am2–Am2 pairs at 3.68 Å, all of the Am1–Am3 pairs at 3.94 Å, none at 4.02 Å and none of the Am1–Am2 pairs at 4.27 Å", "energy_meV_per_magnetic_atom": 7.9}, {"order": "spins opposed in none of the Am2–Am2 pairs at 3.68 Å, none of the Am1–Am3 pairs at 3.94 Å, none at 4.02 Å and all of the Am1–Am2 pairs at 4.27 Å", "energy_meV_per_magnetic_atom": 15.2}, {"order": "spins opposed in all of the Am2–Am2 pairs at 3.68 Å, none of the Am1–Am3 pairs at 3.94 Å, none at 4.02 Å and none of the Am1–Am2 pairs at 4.27 Å", "energy_meV_per_magnetic_atom": 18.3}]}, "ground_state": {"method": "r²SCAN", "program": "dft", "energy_above_hull_meV_per_atom": 19}, "notes_on_the_results": {"notes": ["By their coarse meshes of k-points, the list's energies can be several meV off.", "This is the lowest state found from 35 collinear starts. The list's distances and energies, per Am, are from rougher runs with fewer k-points, on the structure relaxed from parallel spins. With the full k-points, and relaxed only where that promised a gain, the best other state lies 7.9 meV per Am higher. The list leaves out further states, from +22 up."]}}